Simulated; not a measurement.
{"formula": "Gd3Os2O10", "space_group": "P-1", "property": "Mössbauer parameters", "of": {"nucleus": "155Gd"}, "method": {"name": "r²SCAN", "program": "dft", "known_error": "In our tests its isomer shifts missed 17 measured ones by 0.02 mm/s on average, of a range of 0.7."}, "notes": ["The parameters are for atoms at rest. Velocities are for the γ ray of 86.5 keV. The coupling is eQVzz, for the ground level's tabulated quadrupole moment Q of +1270 mb (Stone, IAEA, INDC(NDS)-0833, 2021). A site's number counts its element's sites in the structure's order.", "The isomer shift is against a source in SmPd₃, from the density at the nucleus by a straight line that is fitted to the measured shifts of 17 sites. Thirteen of those sites are in closely related silicides, and none is in an oxide. In our tests on three metals, Vzz was 0.4 to 1.6 times the measured one.", "Spin–orbit coupling is left out, which can move the gradients at and beside Gd and Os. In our tests it moved some heavy elements' by next to nothing, and Bi's in Bi₂Se₃ by over half.", "The gradients are those of the magnetic state, whose order, uneven filling of the orbitals or slight distortion can give a site a gradient or an asymmetry that the structure's symmetry forbids.", "The remaining notes are on the crystal's structure and ground state.", "Without a U, r²SCAN can turn an insulating oxide or halide with moments into a metal.", "The magnetic orders were compared without spin–orbit coupling, which is strong on Os, and can change which is lowest.", "r²SCAN can give a metal moments that are too large, or that the real one lacks, and can choose the wrong order."], "caution": "The crystal's structure or ground state is in some doubt; see the notes after the results.", "values": {"sites": {"Gd1": {"isomer_shift_mm_per_s": 0.57, "quadrupole_coupling_mm_per_s": 5.81, "Vzz_1e21_V_per_m2": 13.2, "asymmetry": 0.47, "Vzz_axis": "at 67° to its shortest bond (to O)"}, "Gd2": {"isomer_shift_mm_per_s": 0.58, "quadrupole_coupling_mm_per_s": -8.0, "Vzz_1e21_V_per_m2": -18.2, "asymmetry": 0.5, "Vzz_axis": "at 34° to its shortest bond (to O)"}}, "mean_isomer_shift_mm_per_s": 0.58}, "structure": {"cell": {"a": 5.364, "b": 5.368, "c": 7.062, "alpha": 72.32, "beta": 71.58, "gamma": 89.02}, "sites": [["Gd", "1a", 0, 0, 0], ["Gd", "2i", 0.2571, 0.7504, 0.518], ["Os", "2i", 0.3631, 0.3679, 0.1736], ["O", "2i", 0.075, 0.571, 0.1864], ["O", "2i", 0.1087, 0.0629, 0.2846], ["O", "2i", 0.3104, 0.3517, 0.4632], ["O", "2i", 0.3755, 0.8691, 0.7719], ["O", "2i", 0.3903, 0.3134, 0.9063]], "relaxed_in": "r²SCAN", "starting_structure": "a guess, made by putting other elements into another crystal's structure, and relaxing or resizing it with learned potentials"}, "ground_state": {"method": "r²SCAN", "program": "dft", "energy_above_hull_meV_per_atom": 18, "magnetic_order": "antiferromagnetic", "kind_of_order_is_decided_in_this_method": false}, "notes_on_the_results": {"notes": ["No hyperfine field is given, since in our tests at Eu and Gd its contact part was 3 to 8 times the whole measured field.", "The remaining notes are on the crystal's structure and ground state.", "The crystal's relaxation began in space group C2/m with 15 atoms in the primitive cell, and didn't keep that symmetry.", "The magnetic order is undecided, since the lowest states are too close to rank with confidence.", "The ground state's Fermi level lies about 0.3 eV below a gap of about 0.3 eV, with 2 holes between them for every 30 atoms."]}, "run_times": {"this_property": ["r²SCAN single point with electric field gradients, 4 runs (30 atoms, spin-polarised): from 2.5 min to 11 min (both of those: 280 k-points) on 16 vCPUs, summing to 31 min."]}}